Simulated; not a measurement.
{"step": "NiCp(NO)* → Ni(Cp)* + NO*", "covered_by": "N(CH3)2*, 3 in the cell, or 2.6 a nm²", "abbreviations": {"Cp": "cyclopentadienyl, C5H5"}, "face": "NiSi₂(111)", "about": "Part of a network of reactions for the thermal atomic layer deposition of NiSi2 on itself. The slab was cut from the crystal at rev-vdW-DF2's lattice (a = 5.437 Å), and is 10.9 Å thick, with its lowest 50% of atoms held and Si outermost. In rev-vdW-DF2 it had the lowest surface energy of 18 endings of 9 low-index faces that aren't polar, each in its smallest cell, at chemical potentials midway between those of the film's equilibria with its two neighbouring solids. In rev-vdW-DF2's tests of this slab with Cl, CO and an adatom, a finer k-mesh than the energies' moved an energy of adsorption by up to 0.02 eV (2.5%), a wider cell (where the site was the same) by 0.009 eV (1.1%), and more held layers by 0.01 eV (1.2%), where the percentages are of those energies' mean size.", "method": "Plane-wave PAW DFT in our DFT code. rev-vdW-DF2 made the structures and vibrations, from starts that learned potentials proposed, and r²SCAN+rVV10, optB88-vdW and RPBE are single points on those structures. optB88-vdW is close kin to rev-vdW-DF2, so their agreement shows little. RPBE has no dispersion, so it binds large fragments too weakly, to the slab and to each other. A star marks what is adsorbed. Energies are electronic, with no zero-point energy unless they say so. PET-MAD ran with D3 dispersion. The slab is Ni36Si72, with its lowest 54 atoms held, in a cell of 1.15 nm² by 27.5 Å, with a dipole correction. Its k-mesh is 2×2 shifted for structures and 3×3 shifted for energies, which are extrapolated from a Gaussian smearing of 0.2 eV. Each energy had a search for lower electronic states. rev-vdW-DF2's also tested for a magnet, and the other methods have spin only where it found one. In a bond or a structure the slab's atoms are marked (s) and the layer's (l), and z is from the slab's highest atom under the layer alone. Atoms count as bonded within 1.22 times the sum of their covalent radii plus 0.1 Å, and hollows of different stacking aren't told apart. Wavenumbers are with the slab held still, so by the reduced mass the stretch of a bond to one of its atoms is too low, by up to about half where that atom is much the lighter. The layer is held still too, so the stretch of a heavy atom's bond to one of its light atoms can be several times too low. The layer's copies are spectators, and whatever the equation names is added to them. Every structure has that same count, which stay whole on the slab but are arranged anew, and its energy is taken against the layer alone, as its own search arranged it, which needn't be the lowest way. What is added can squeeze the spectators into the rest of a small cell, which can cost more than on a wide face at this coverage. Only a metal atom that is added, bare or in a complex, may bond to spectators, and not if one of its ligands is their like. Any other bond to one counts as another species, and so as another step. Whether such a layer would form, or last at a process's temperature, isn't tested here. Each reactant and product is at its lowest found, in a cell of its own with the whole layer. But NiCp(NO)* was sought by landing the free molecule, so a lower form may lie behind a barrier. A path may pass through such a form, and the values still count from the given one.", "the_layer_alone_in_rev-vdW-DF2": {"copies_by_their_bonds": {"N to 1 Si": 3}}, "search": "The learned potential PET-MAD began 18 scans and 40 guesses with the bonds half made, tried tops in 112 further arrangements of the spectators, and refined the lowest. DFT tried 3 of its lowest paths, and a lower one may exist. Moves between sites, of the spectators too, are taken to be faster than the step.", "known_errors": ["Against 15 barriers of small molecules on Ru, Rh, Ir and NiAl, derived from measurements (three are those of functionals that match molecular beams, one of them RPBE), the mean absolute error was 0.41 eV (46% of the mean size) in rev-vdW-DF2, 0.50 (55%) in r²SCAN+rVV10, 0.35 (39%) in optB88-vdW and 0.16 (18%) in RPBE. On average rev-vdW-DF2 put the 7 from the gas 0.56 eV (77%) too low, the 5 splittings on the surface 0.29 eV (31%) too low and the 3 recombinations 0.28 eV (22%) too high. In rev-vdW-DF2, 29 differences between them of over 0.2 eV (0.87 on average) were 58% off, and 86% had the right sign. So rev-vdW-DF2 missed our pass mark (0.2 eV and 25%, with differences under 50% off and 85% right in sign). RPBE met it. Trends between faces are barely tested. No measured case had a halogen, a precursor or a large ligand, or was on Mo or a silicide.", "In all 26 whole reactions that were checked against tabulated enthalpies (of metal halides, carbonyls and RuO₄), all four methods put the way from the gaseous precursor to the film too far uphill, by a mean 1.6 to 1.9 eV a molecule (47% to 57% of the mean size). Their spread doesn't show this error, and how it's shared among the steps is unknown.", "That check is of clean faces. Among spectators only two values were checked, water's binding among O on Ru and CO's barrier to burning among O on Rh (with 0.44 of a layer, against the measured 0.5), and the mean absolute error was 0.18 eV (20% of the mean size) in rev-vdW-DF2, 0.33 (37%) in r²SCAN+rVV10, 0.18 (21%) in optB88-vdW and 0.27 (30%) in RPBE. These are too few for a pass.", "A lower arrangement may exist. A fragment that is no step's reactant has seldom had such a start.", "Of 161 random states and tops on covered faces, a search twice as long from another seed found one lower by over 0.1 eV for 29 (18%), by 1.12 eV at most, and only a higher one for 25. It found one for 1 of the 2 that had none.", "In 14 random cases with no spin in the narrower cells, VASP's r²SCAN+rVV10 gave the saddles' heights over their two ends within 0.008 eV of this program's on average (1.0% of their mean size), and 0.04 eV at worst."], "outcome": "The top is a saddle that was converged on DFT's forces, with a negative curvature along its mode. DFT relaxations from its two sides gave the structures before and after it. Those could stop at 0.05 eV/Å, so either may be a shelf and no true minimum.", "top_above_the_reactants_eV": {"covered": {"rev-vdW-DF2": 0.41, "r²SCAN+rVV10": 0.3, "optB88-vdW": 0.41, "RPBE": 0.42, "range": "0.12 eV, 31% of their mean size (0.11 eV without RPBE)"}, "clean": {"rev-vdW-DF2": 0.45, "r²SCAN+rVV10": 0.51, "optB88-vdW": 0.55, "RPBE": 0.41}}, "top_above_the_free_molecule_eV": {"covered": {"rev-vdW-DF2": -0.82, "r²SCAN+rVV10": -1.2, "optB88-vdW": -1.07, "RPBE": 1.06, "range": "2.26 eV, 218% of their mean size (0.38 eV without RPBE)", "signs": "differ, but only by RPBE's"}, "clean": {"rev-vdW-DF2": -1.09, "r²SCAN+rVV10": -1.33, "optB88-vdW": -1.16, "RPBE": 0.22}}, "rise_of_the_top_from_the_clean_face_eV": {"rev-vdW-DF2": 0.27, "r²SCAN+rVV10": 0.13, "optB88-vdW": 0.09, "RPBE": 0.84, "range": "0.75 eV, 226% of their mean size (0.18 eV without RPBE)", "signs": "agree"}, "entrance": "PET-MAD pressed the molecule through the layer onto the slab and lifted it off in several ways, and DFT relaxed only the highest point of the lowest one or two, with the height of its centre held and springs that keep its bonds from stretching far, which can raise it. A point whose layer then moved by over 0.8 Å is passed over, so the easiest way in may be lower. It lay 5.1 Å from the slab, and at -0.22 eV against the free molecule in rev-vdW-DF2. So no clear barrier over the gas was seen, but the potential may hide one further in. The layer moved by up to 0.3 Å in that relaxation, so a point further in may lie higher.", "rates": {"about": "By transition-state theory, at kT/h over the highest in free energy of the top and the two sides, with no tunnelling, diffusion or count of equivalent paths. Where two fragments meet, a constant is per site, and is to be multiplied by both coverages. The adsorbate's atoms vibrate harmonically on a rigid slab, with imaginary modes and those under 50 cm⁻¹ raised to that, which understates the entropy of what is loosely bound. They leave out the layer's own vibrations and the entropy of its arrangements. The products apart have no energy here, so no rise to them is counted.", "°C": [200, 300, 400], "forward": {"rev-vdW-DF2_zero_point_change_to_the_top_eV": -0.02, "rev-vdW-DF2_prefactor_over_the_top_at_300_°C_per_s": "2.5e+12", "log10_rate_constant_per_s": {"rev-vdW-DF2": [8.2, 9.0, 9.5], "r²SCAN+rVV10": [9.4, 9.9, 10.3], "optB88-vdW": [8.2, 9.0, 9.5], "RPBE": [8.1, 8.9, 9.4], "range": [1.3, 1.0, 0.9], "range_without_RPBE": [1.2, 0.9, 0.8]}}, "from_the_gas": {"about": "Of an ideal gas that is trapped at every collision, and then either leaves or takes this step, on 15 sites a nm². It assumes a free way to where the path begins, which may be a ready hole in the layer, so the real chance may be orders of magnitude lower.", "collisions_per_site_and_s_at_10_Pa": [6500.0, 5900.0, 5500.0], "log10_chance_per_collision_if_the_way_in_is_free": {"rev-vdW-DF2": [0.0, 0.0, 0.0], "r²SCAN+rVV10": [0.0, 0.0, 0.0], "optB88-vdW": [0.0, 0.0, 0.0], "RPBE": [-16.6, -14.5, -13.0], "range": [16.6, 14.5, 13.0], "range_without_RPBE": [0.0, 0.0, 0.0]}}}, "in_rev-vdW-DF2": {"apart": {"NiCp(NO)*": "Ni to 1 Si; N to 1 Ni and 1 Si; O to 1 Si"}, "along_the_path": {"before": {"eV_against_the_top_on_the_structures_mesh": -0.4, "parting_Ni1–N12_Å": 1.87, "bonded": "Ni to 1 Si; N to 1 Ni and 1 Si; O to 1 Si"}, "top": {"eV_against_the_top_on_the_structures_mesh": 0.0, "parting_Ni1–N12_Å": 2.35, "bonded": "Ni to 1 Ni and 2 Si; N to 1 Ni and 1 Si; O to 1 Si"}, "after": {"eV_against_the_top_on_the_structures_mesh": -0.63, "parting_Ni1–N12_Å": 3.83, "bonded": "Ni to 1 Ni and 3 Si; N to 1 Ni and 1 Si; O to 1 Si"}}, "at_the_top": {"bonds_to_the_slab_Å": {"Ni1–Si(s)": [2.28, 2.66], "Ni1–Ni(s)": [2.72], "N12–Si(s)": [1.82], "N12–Ni(s)": [1.99], "O13–Si(s)": [1.78]}, "own_bonds_Å": {"Ni1–C2": 2.18, "Ni1–C4": 2.18, "C2–C4": 1.43, "Ni1–C6": 2.17, "C4–C6": 1.43, "Ni1–C8": 2.14, "C6–C8": 1.42, "Ni1–C10": 2.14, "C2–C10": 1.42, "C8–C10": 1.43, "N12–O13": 1.49}, "bader_charge_e": -1.69, "bader_charges_e": {"Ni1": 0.35, "C2": -0.1, "C4": -0.11, "C6": -0.1, "C8": -0.09, "C10": -0.1, "N12": -0.9, "O13": -0.93}, "work_function_eV": {"the_layer_alone": 3.94, "with_it": 3.94}, "moment_of_the_cell_μB": 0.82, "wavenumbers_cm-1": "77i 75 96 113 114 146 180 232 251 285 306 392 475 503 553 560 694 766 770 795 809 816 864 875 992 1007 1042 1047 1112 1248 1319 1324 1407 1413 3133 3143 3150 3155 3166", "to_the_nearest_spectators_Å": ["H3–H(l) 2.18", "H5–H(l) 2.30", "H7–H(l) 2.35"], "structure_Å": "Ni1 0.00 0.00 1.47; C2 -0.26 1.53 3.01; H3 -0.49 2.57 2.80; C4 -1.20 0.47 3.24; H5 -2.28 0.56 3.28; C6 -0.45 -0.73 3.46; H7 -0.87 -1.71 3.66; C8 0.93 -0.42 3.35; H9 1.74 -1.14 3.43; C10 1.05 0.98 3.06; H11 1.98 1.53 2.92; N12 0.82 -2.10 0.81; O13 2.03 -2.79 1.34; Ni(s) -0.43 1.38 -0.83; Si(s) 1.52 0.35 -0.19; Si(s) -2.23 0.19 0.03; Ni(s) 1.42 -1.84 -1.08; Si(s) -0.44 -3.07 -0.07; Si(s) 3.18 -3.03 0.00; H(l) -2.46 2.75 1.87; H(l) -4.21 0.85 2.07; H(l) -2.25 -2.77 2.07"}}, "notes": ["The two faces' tops are bound in unlike ways, so their difference includes a change of path.", "In RPBE the reactant lies above the free molecule at this structure, so barriers and rates from that state mean little there."], "run_times": ["a search for a fragment's layers with the learned potential PET-MAD (189 atoms): 6,676 s on 16 vCPUs (AMD EPYC).", "anneals by molecular dynamics, and relaxations with a learned potential, and not DFT (135 atoms): 94 s on one shared H100.", "relaxations with a learned potential, and not DFT (135 atoms): 1 s on one shared H100.", "rev-vdW-DF2 relaxation of a slab in our DFT code, 5 runs (135 atoms): 136 to 549 s each on 16 vCPUs (AMD EPYC, Intel Xeon).", "rev-vdW-DF2 single point on a slab in our DFT code, with a search for lower electronic states, 2 runs (135 atoms): 31 to 456 s each on 16 vCPUs (AMD EPYC, Intel Xeon).", "a search for a fragment's poses with the learned potential PET-MAD (121 atoms): 2,072 s on 16 vCPUs (Intel Xeon).", "a search for a step's saddles with the learned potential PET-MAD, 2 runs (121 to 148 atoms): 2,656 to 3,075 s each on 16 vCPUs (AMD EPYC).", "a search for a fragment's poses among spectators with the learned potential PET-MAD (148 atoms): 1,791 s on 16 vCPUs (Intel Xeon).", "rev-vdW-DF2 search for a saddle and its ends in our DFT code, with the learned potential PET-MAD choosing the steps (148 atoms): 2,938 s on 16 vCPUs (Intel Xeon).", "r²SCAN+rVV10 single point on a slab in our DFT code, with a search for lower electronic states (135 atoms): 149 s on 16 vCPUs (AMD EPYC).", "optB88-vdW single point on a slab in our DFT code, with a search for lower electronic states (135 atoms): 60 s on 16 vCPUs (AMD EPYC).", "RPBE single point on a slab in our DFT code, with a search for lower electronic states (135 atoms): 40 s on 16 vCPUs (AMD EPYC).", "rev-vdW-DF2 single point on a slab in our DFT code, with a search for lower electronic states (148 atoms): 168 s on 32 vCPUs (AMD EPYC).", "r²SCAN+rVV10 single point on a slab in our DFT code, with a search for lower electronic states (148 atoms): 186 s on 32 vCPUs (AMD EPYC).", "optB88-vdW single point on a slab in our DFT code, with a search for lower electronic states (148 atoms): 202 s on 32 vCPUs (Intel Xeon).", "RPBE single point on a slab in our DFT code, with a search for lower electronic states (148 atoms): 160 s on 32 vCPUs (AMD EPYC).", "rev-vdW-DF2 force constants of an adsorbate by finite differences in our DFT code, 3 runs (148 atoms): 1,035 to 2,443 s each on 16 vCPUs (AMD EPYC, Intel Xeon)."]}